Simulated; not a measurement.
{"title": "First ligand exchange, on α-cristobalite SiO₂(101) with 4.9 single silanols per nm²: InMe₂(dmp) binds at O–H and loses Me as CH₄", "sort": "first ligand exchange", "process": "Steps of this sort occur in a precursor's half-cycle of atomic layer deposition. These molecules and this surface are one of many combinations that were calculated for comparison, and need not be a working process.", "equation": "O–H* + InMe₂(dmp) → O–InMe(dmp)* + CH₄", "notation": "A star marks what is bound to the surface. Me is methyl and dmp is 3-dimethylaminopropyl.", "surface": "α-cristobalite SiO₂(101) with 4.9 single silanols per nm²", "molecules": ["InMe₂(dmp), (3-dimethylaminopropyl)dimethylindium (DADI)", "CH₄, methane"], "series": [{"series": "on several surfaces: InMe₂(dmp) binds at X–H and loses Me as CH₄", "what_changes": "the surface", "here": "α-cristobalite SiO₂(101) with 4.9 single silanols per nm²"}, {"series": "on α-cristobalite SiO₂(101) with 4.9 single silanols per nm²: a precursor of In binds at O–H and loses Me as CH₄", "what_changes": "the rest of the precursor", "here": "InMe₂(dmp)"}, {"series": "on α-cristobalite SiO₂(101) with 4.9 single silanols per nm²: InMe₂(dmp) binds at O–H and loses L as HL", "what_changes": "which ligand L reacts", "here": "Me"}], "method": {"slab": "The slab was cut from the bulk crystal, with two sheets of tetrahedra. Its lowest layers are held at the bulk's places, and their cut bonds are capped with H. Its top was annealed with the learned potential PET-MAD-S 1.6, and r²SCAN+rVV10 then chose among several forms. The cell has r²SCAN+rVV10's own lattice constants. For this record DFT relaxed all but the 40 held atoms of the slab's 112 (Si₃₂H₁₆O₆₄), in a periodic cell of 12.86 by 12.86 Å at 99° (1.63 nm²) that is 27.5 Å high. Any DFT that went into making the slab beforehand, as for its lattice constants, was done in our DFT code, another plane-wave PAW code.", "dft": "Plane-wave PAW DFT in VASP 6.6.1, with a cutoff of 500 eV, the Γ point alone, Gaussian smearing of 0.01 eV and a dipole correction. Each gas is one molecule in a box, at the same cutoff. The PAW datasets are VASP's C_GW_new, H_GW, In_d, N_GW_new, O_GW_new and Si, whose projectors are applied in real space on slabs. Structures were converged on r²SCAN+rVV10's own forces, to 0.03 eV/Å unless a doubt says otherwise, by our optimiser, in which a learned potential only chooses the next point. Each energy is then a single point from a fresh start, with its total moment held at a whole number. Where a closed shell on a slab had orbitals that polarise easily, or a narrow gap, a start with opposed moments was tried too, and a triplet if that won, if the gap was narrow or, in r²SCAN+rVV10, if one atom had filled and empty levels close together. A molecule with a small gap was tried at other total moments. Other methods began from r²SCAN+rVV10's moments, and on a slab kept an open shell's total. The lowest state is given, and that search can miss a lower one. The values in HSE06-D3(BJ), rev-vdW-DF2 and RPBE are such single points on r²SCAN+rVV10's structures, and not those methods' own minima or saddles. RPBE has no dispersion term, so can put a state that dispersion binds, as it does a large adsorbed molecule, far too high. Short launches in RPBE start each run, seed its spins, and print the charges of r²SCAN+rVV10's orbitals, which they then hold still. Their energies and forces, of which VASP can warn, aren't used.", "search": "Paths were searched with the potential PET-MAD (PET-MAD-S 1.6, learned from r²SCAN without spin), with D3(BJ) added. From 16 choices of reacting atoms it relaxed 224 poses with the bonds half made, tried to climb from 32 of them to saddles, and drove the bonds from 20 other starts, and found 44 paths, repeats included. The choices were of these sorts: at an OH bonded to one Si, with that group's own hydrogen; at an OH bonded to one Si, with the proton of a neighbour, an OH bonded to one Si; at an OH bonded to one Si, with that group's own hydrogen, from a start that also touches an OH bonded to one Si. A second learned potential made 192 further searches for saddles and relaxed 200 poses of the adsorbed gas. 10 of the lowest paths were then tried in DFT. The record gives one that runs downhill from the gas if there is one, and otherwise the lowest, preferring those without side reactions. Each saddle has a negative curvature in DFT, and was followed down on both sides. A lower path, or another reaction altogether, may exist. Any barrier between the gas and the path's start wasn't searched for in DFT.", "clusters": "A value “on a cluster” is the slab's in HSE06-D3(BJ), plus the named method's less HSE06-D3(BJ)'s on C7H22InNOSi, which is cut from each structure around the reacting atoms, with H on its 3 cut bonds. A gas is its own cluster. Those runs are PySCF's, all-electron and scalar-relativistic (X2C), with density fitting and no counterpoise correction. The functionals are in x2c-TZVPPall with added diffuse functions, and the VV10 and rVV10 terms are evaluated on densities that were converged without them. Whatever the cluster leaves out, such as most of a molecule's binding by dispersion, stays the hybrid's. As a test of the cut, the change from r²SCAN+rVV10 to HSE06-D3(BJ) in the barrier differs by 0.05 eV between cluster and slab, or 8% of that value. In six other cases, ωB97M-V's values on a cluster lay a mean 0.07 eV (6%) from its values on the whole slab in our DFT code, mostly binding more, and 0.19 eV (25%) for one adsorption.", "zero_point_terms": "They are harmonic, from the vibrations of 16 atoms at and around the reacting bonds, with all the others held. Each is for r²SCAN+rVV10's own states, and needn't suit a method whose value is between others. None is given for a value whose free molecule isn't wholly among those atoms. DFT's are from central differences of 0.03 Å, which soften the turning of an X–H, so that a free H₂'s or HF's reads up to about 200i cm⁻¹. "}, "known_errors": ["This sort of step missed our check against measurements. Against 4 measured apparent activation energies, of silanes with silica's OH and of water with Al–CH₃, with zero-point terms added, r²SCAN+rVV10 was off by 0.27 eV on average (31% of their mean size), and too low in 2. On the same structures the error was 0.26 eV (30%) in HSE06-D3(BJ), 0.28 eV (33%) in rev-vdW-DF2, 0.48 eV (56%) in RPBE. Of 5 differences over 0.3 eV between those cases, r²SCAN+rVV10 had the right sign in 3, and was off by 0.45 eV (55%) on average. One reference was measured in supercritical CO₂, and one is our slope through two measured rates. No barrier of a metal precursor, or on a nitride, was checked. As a rough test of energies, one molecule's ligand exchanges in r²SCAN+rVV10 released this share of a whole cycle's measured heat, which includes the film's condensation: 72% for Al₂O₃. These checks, and any counts of repeated searches, are from calculations in our DFT code, another code. On our DFT code's structures for 81 cases, VASP's barriers and energies differed from that code's by a mean 0.016 eV in r²SCAN+rVV10 (1.4% of their mean size), by 0.009 eV or less in HSE06-D3(BJ) and RPBE (under 1%), and by 0.031 eV in rev-vdW-DF2 (3%). In the 38 quickest of 64 cases that were repeated whole, r²SCAN+rVV10's values differed by a median 0.013 eV (1%). But three of those searches ended with another path or site, and had values up to fourfold, or 1.5 eV, apart.", "In 97 random steps of this kind, searched with one potential, a second search with twice the tries found a path more than 0.1 eV lower, or one with no barrier, in 16, where barriers averaged 0.9 eV. Three slower ones hadn't ended, and neither search can find a mechanism that wasn't among its routes.", "In our DFT code, a finer k-mesh moved barriers and reaction energies by under 0.01 eV on average (under 1%), and by 0.17 eV at most.", "Energies are electronic ones, extrapolated to no smearing, with no zero-point, thermal or entropy terms and no spin–orbit coupling. They hold for this slab and coverage, and the slab's size wasn't varied for this case."], "doubts": ["Some of these results are doubtful; see the notes after them."], "reacting_bonds": {"site_and_mechanism": "at an OH bonded to one Si, with that group's own hydrogen", "bonds_to_form": ["H109–C114", "In113–O105"], "bonds_to_break": ["O105–H109", "In113–C114"]}, "outcome": "One saddle was found on the path.", "values": [{"quantity": "barrier", "definition": "The energy of the saddle less that of the adsorbed complex. The path itself starts 0.16 eV above the latter, and no barrier between those two was calculated.", "eV": {"r²SCAN+rVV10": 0.65, "HSE06-D3(BJ)": 0.74, "rev-vdW-DF2": 0.55, "RPBE": 0.75, "ωB97M-V on a cluster": 0.85}, "agreement": "The slab's 3 methods with dispersion span 0.19 eV, or 29% of r²SCAN+rVV10's value.", "zero_point_term_to_add_eV": {"r²SCAN+rVV10": -0.11}}, {"quantity": "saddle's energy from the gas", "definition": "The energy of the saddle less that of the reactants apart. It's negative where the saddle lies below the gas's level.", "eV": {"r²SCAN+rVV10": -0.19, "HSE06-D3(BJ)": -0.16, "rev-vdW-DF2": -0.15, "RPBE": 0.96, "ωB97M-V on a cluster": -0.03}, "agreement": "The slab's 3 methods with dispersion agree on the sign, and span 0.04 eV, or 21% of r²SCAN+rVV10's value. RPBE, without dispersion, has the opposite sign to r²SCAN+rVV10."}, {"quantity": "reverse barrier", "definition": "The energy of the saddle less that of the path's end.", "eV": {"r²SCAN+rVV10": 1.28, "HSE06-D3(BJ)": 1.3, "rev-vdW-DF2": 1.26, "RPBE": 1.45, "ωB97M-V on a cluster": 1.41}, "agreement": "The slab's 3 methods with dispersion span 0.04 eV, or 3% of r²SCAN+rVV10's value.", "zero_point_term_to_add_eV": {"r²SCAN+rVV10": -0.11}}, {"quantity": "largest rise", "definition": "Each method's own largest rise from one state to a later one, between the reactants and the products, among the states that it calculated. In r²SCAN+rVV10 it's from the adsorbed complex to the saddle.", "eV": {"r²SCAN+rVV10": 0.65, "HSE06-D3(BJ)": 0.74, "rev-vdW-DF2": 0.55, "RPBE": 0.96, "ωB97M-V on a cluster": 0.85}, "agreement": "The slab's 3 methods with dispersion span 0.19 eV, or 29% of r²SCAN+rVV10's value.", "zero_point_term_to_add_eV": {"r²SCAN+rVV10": -0.11}}, {"quantity": "adsorption energy", "definition": "The energy of the adsorbed complex less that of the reactants apart. It's negative where the gas binds, before it reacts. Only places near the reacting sites were searched.", "eV": {"r²SCAN+rVV10": -0.85, "HSE06-D3(BJ)": -0.9, "rev-vdW-DF2": -0.69, "RPBE": 0.21, "ωB97M-V on a cluster": -0.88}, "agreement": "The slab's 3 methods with dispersion agree on the sign, and span 0.21 eV, or 25% of r²SCAN+rVV10's value. RPBE, without dispersion, has the opposite sign to r²SCAN+rVV10."}, {"quantity": "reaction energy", "definition": "The energy of the products apart less that of the reactants apart. It's negative where the step releases energy. The surface after was relaxed from this path's end, and may not be in its lowest form.", "eV": {"r²SCAN+rVV10": -1.74, "HSE06-D3(BJ)": -1.73, "rev-vdW-DF2": -1.67, "RPBE": -1.11, "ωB97M-V on a cluster": -1.74}, "agreement": "The slab's 3 methods with dispersion agree on the sign, and span 0.07 eV, or 4% of r²SCAN+rVV10's value. RPBE, without dispersion, has the same sign as r²SCAN+rVV10."}, {"quantity": "reaction energy to the lowest product found", "definition": "The same equation's energy, to the lowest product of a separate search over sites and conformers, which a learned potential proposed and DFT relaxed. No path to that product was calculated. This case's series take this value. Its route or site, before it relaxed: at an OH bonded to one Si, with that group's own hydrogen, from a start that also touches an OH bonded to one Si. In it O98 is bonded to Si74 and In113; O105 is bonded to H109 and Si81; In113 is bonded to O98, C118, C122 and N125. It's the lower of the two in r²SCAN+rVV10, but in RPBE the product of the plain reaction energy lies lower.", "eV": {"r²SCAN+rVV10": -2.04, "HSE06-D3(BJ)": -1.99, "rev-vdW-DF2": -1.94, "RPBE": -1.02}, "agreement": "The slab's 3 methods with dispersion agree on the sign, and span 0.10 eV, or 5% of r²SCAN+rVV10's value. RPBE, without dispersion, has the same sign as r²SCAN+rVV10."}, {"quantity": "reaction energy before anything leaves", "definition": "The energy of the path's end less that of the reactants apart.", "eV": {"r²SCAN+rVV10": -1.48, "HSE06-D3(BJ)": -1.46, "rev-vdW-DF2": -1.4, "RPBE": -0.5, "ωB97M-V on a cluster": -1.44}, "agreement": "The slab's 3 methods with dispersion agree on the sign, and span 0.08 eV, or 5% of r²SCAN+rVV10's value. RPBE, without dispersion, has the same sign as r²SCAN+rVV10."}, {"quantity": "desorption energy of what leaves", "definition": "The energy of the products apart less that of the path's end. It includes the surface's relaxation afterwards, and no barrier to it was searched for.", "eV": {"r²SCAN+rVV10": -0.26, "HSE06-D3(BJ)": -0.27, "rev-vdW-DF2": -0.27, "RPBE": -0.62, "ωB97M-V on a cluster": -0.29}, "agreement": "The slab's 3 methods with dispersion agree on the sign, and span 0.01 eV, or 4% of r²SCAN+rVV10's value. RPBE, without dispersion, has the same sign as r²SCAN+rVV10.", "zero_point_term_to_add_eV": {"r²SCAN+rVV10": -0.02}}], "rate_constants": {"about": "log₁₀ of rates in s⁻¹ over one saddle at one site, by harmonic transition-state theory. Each takes its method's energies, and r²SCAN+rVV10's quantum vibrations of the atoms that the zero-point terms cover, with those under 50 cm⁻¹ raised to that. The spread is that of the methods with dispersion. It isn't the whole error, since tunnelling, other paths, anharmonic motion and the other atoms' entropy are left out. None is given where a barrier is too low for the theory, or from a molecule that the method binds by under 3kT. They haven't been checked against measurements, and aren't rates of growth or etching.", "tables": [{"of": "From the adsorbed complex over the saddle. The molecule can desorb instead, so this doesn't rank gases by how readily they react.", "rates": [{"celsius": 100, "log10_per_second": {"r²SCAN+rVV10": 5.8, "HSE06-D3(BJ)": 4.7, "rev-vdW-DF2": 7.3, "RPBE": null, "ωB97M-V on a cluster": 3.3}, "spread_in_decades": 4.0}, {"celsius": 200, "log10_per_second": {"r²SCAN+rVV10": 7.4, "HSE06-D3(BJ)": 6.5, "rev-vdW-DF2": 8.5, "RPBE": null, "ωB97M-V on a cluster": 5.4}, "spread_in_decades": 3.1}, {"celsius": 300, "log10_per_second": {"r²SCAN+rVV10": 8.4, "HSE06-D3(BJ)": 7.7, "rev-vdW-DF2": 9.4, "RPBE": null, "ωB97M-V on a cluster": 6.8}, "spread_in_decades": 2.6}, {"celsius": 400, "log10_per_second": {"r²SCAN+rVV10": 9.2, "HSE06-D3(BJ)": 8.5, "rev-vdW-DF2": 10.0, "RPBE": null, "ωB97M-V on a cluster": 7.7}, "spread_in_decades": 2.3}]}]}, "notes": ["HSE06-D3(BJ)'s exact exchange is on VASP's coarser grid (PRECFOCK = Fast). "], "states": {"about": "All of these are r²SCAN+rVV10's, unless a key names another method. An atom's number is its place in the cell, and a bonded neighbour is any atom within about 1.3 times the sum of the covalent radii, which at a saddle can be a mere contact. Energies count from the surface before the step, with any arriving gas far away. An imaginary wavenumber is from DFT's curvature along a direction that the optimiser's model gave, so its size is roughly a lower limit. Stiff vibrations are the harmonic ones above 1300 cm⁻¹, of the atoms around the reacting bonds alone. A slab's gap and edges are those of the whole thin slab at its k-points, surface states and underside included, so they aren't the material's own. Where a molecule has no bound empty level, its LUMO is a state of its box. The dipole is the whole cell's, and is positive where its positive end is on top. Bader's charges are from VASP's smooth valence density, in basins that critic2 found, and in tests lay up to 0.23 e from those of our DFT code (about 6% of Si's, and 10% of H's). ", "in_order": [{"state": "the surface before the step", "is": "a minimum", "lengths_Å": {"O105–H109": 0.96}, "stiff_vibrations_per_cm": [3773], "bonded_neighbours_Å": {"O105": "H109 0.96, Si81 1.63", "H109": "O105 0.96"}, "bader_charges_e": {"O105": -1.49, "H109": 0.69}, "gap_eV": {"r²SCAN+rVV10": 6.71, "HSE06-D3(BJ)": 7.75}, "band_edges_from_the_vacuum_eV": {"r²SCAN+rVV10": {"highest_filled": -8.31, "lowest_empty": -1.6}, "HSE06-D3(BJ)": {"highest_filled": -9.2, "lowest_empty": -1.44}}, "dipole_e_Å": -0.1}, {"state": "the arriving gas", "is": "a molecule of InC₇H₁₈N", "lengths_Å": {"In113–C114": 2.18}, "bonded_neighbours_Å": {"In113": "C118 2.18, C114 2.18, C122 2.20, N125 2.42", "C114": "H117 1.09, H116 1.09, H115 1.09, In113 2.18"}, "bader_charges_e": {"In113": 1.22, "C114": -0.31}, "homo_lumo_gap_eV": {"r²SCAN+rVV10": 4.9, "HSE06-D3(BJ)": 5.14}}, {"state": "the adsorbed complex", "is": "a minimum off the path, the lowest that was found with the gas whole, which may lie at another site", "energy_eV": -0.85, "lengths_Å": {"In113–C114": 2.2, "C118–H104": 2.23, "In113–O98": 3.36}, "bonded_neighbours_Å": {"O98": "H102 0.96, Si74 1.63", "H104": "O100 0.97", "In113": "C122 2.19, C114 2.20, C118 2.21, N125 2.40", "C114": "H117 1.09, H116 1.10, H115 1.10, In113 2.20", "C118": "H120 1.09, H121 1.09, H119 1.10, In113 2.21"}, "bader_charges_e": {"O98": -1.49, "H104": 0.65, "In113": 1.25, "C114": -0.28, "C118": -0.39, "sum over the atoms from the gas": 0.1}, "gap_eV": {"r²SCAN+rVV10": 4.24, "HSE06-D3(BJ)": 4.9}, "dipole_e_Å": 0.23}, {"state": "the path's start", "is": "a minimum", "energy_eV": -0.69, "lengths_Å": {"H109–C114": 2.14, "In113–O105": 3.51, "O105–H109": 0.97, "In113–C114": 2.22}}, {"state": "the saddle", "is": "a saddle", "energy_eV": -0.19, "lengths_Å": {"H109–C114": 1.44, "In113–O105": 2.99, "O105–H109": 1.2, "In113–C114": 2.41}, "angles_deg": {"O105–H109–C114": 165, "In113–C114–H109": 66, "H109–O105–In113": 42, "C114–In113–O105": 57}, "imaginary_wavenumber_per_cm": 973, "bonded_neighbours_Å": {"O105": "H109 1.20, Si81 1.60", "H109": "O105 1.20", "In113": "C118 2.14, C122 2.15, C114 2.41, N125 2.45", "C114": "H117 1.09, H116 1.09, H115 1.10, In113 2.41"}, "bader_charges_e": {"O105": -1.51, "H109": 0.49, "In113": 1.3, "C114": -0.38}, "gap_eV": {"r²SCAN+rVV10": 4.71, "HSE06-D3(BJ)": 5.36}, "dipole_e_Å": 0.72}, {"state": "the path's end", "is": "a minimum", "energy_eV": -1.48, "lengths_Å": {"H109–C114": 1.09, "In113–O105": 2.27, "O105–H109": 2.43, "In113–C114": 3.21}, "bonded_neighbours_Å": {"O105": "Si81 1.58, In113 2.27", "H109": "C114 1.09", "In113": "C118 2.14, C122 2.14, O105 2.27, N125 2.65", "C114": "H116 1.09, H117 1.09, H109 1.09, H115 1.09"}, "bader_charges_e": {"O105": -1.53, "H109": 0.05, "In113": 1.38, "C114": -0.08}, "gap_eV": {"r²SCAN+rVV10": 4.6, "HSE06-D3(BJ)": 5.36}, "dipole_e_Å": 0.61}, {"state": "the surface after the step", "is": "a minimum", "lengths_Å": {"In113–O105": 2.12}, "stiff_vibrations_per_cm": [1438, 1444, 1452, 3024, 3040, 3107, 3112, 3129], "bonded_neighbours_Å": {"O105": "Si81 1.59, In113 2.12", "In113": "O105 2.12, C118 2.15, C122 2.16, N125 2.41"}, "bader_charges_e": {"O105": -1.53, "In113": 1.36}, "gap_eV": {"r²SCAN+rVV10": 5.04, "HSE06-D3(BJ)": 5.64}, "band_edges_from_the_vacuum_eV": {"r²SCAN+rVV10": {"highest_filled": -5.9, "lowest_empty": -0.86}, "HSE06-D3(BJ)": {"highest_filled": -6.44, "lowest_empty": -0.79}}, "dipole_e_Å": 0.74}, {"state": "the leaving gas", "is": "a molecule of CH₄", "lengths_Å": {"H109–C114": 1.09}, "bonded_neighbours_Å": {"H109": "C114 1.09", "C114": "H117 1.09, H115 1.09, H109 1.09, H116 1.09"}, "bader_charges_e": {"H109": 0.0, "C114": 0.13}, "homo_lumo_gap_eV": {"r²SCAN+rVV10": 9.69, "HSE06-D3(BJ)": 10.15}}]}, "structures": {"about": "Positions in Å of the reacting groups and the atoms that hold them, with the vacuum along +z. The slab is periodic in its plane, so two bonded atoms may be printed a cell apart. The minima and saddles are r²SCAN+rVV10's.", "the path's start": "Si81 5.08 12.21 12.77; O105 4.82 11.41 14.17; H109 5.08 11.79 15.02; In113 7.22 13.19 16.02; C114 5.37 12.49 17.03; H115 5.46 12.81 18.07; H116 5.22 11.41 17.04; H117 4.45 12.97 16.65; C118 7.13 15.34 15.69; H119 7.98 15.69 15.09; H120 6.19 15.52 15.15; H121 7.09 15.89 16.63; C122 8.45 11.64 15.10; C123 9.77 11.55 15.87; C124 9.56 11.73 17.37; N125 8.93 13.04 17.69; C126 9.86 14.15 17.46; C127 8.46 13.05 19.08; H128 7.90 10.70 15.18; H129 8.62 11.83 14.04; H130 10.24 10.57 15.72; H131 10.48 12.29 15.49; H132 8.89 10.95 17.73; H133 10.51 11.64 17.92; H134 9.37 15.09 17.71; H135 10.15 14.18 16.41; H136 10.76 14.04 18.08; H137 7.97 14.00 19.29; H138 9.30 12.92 19.79; H139 7.75 12.24 19.23", "the saddle": "Si81 5.00 12.20 12.78; O105 4.74 11.42 14.15; H109 4.98 11.64 15.30; In113 6.69 13.05 15.72; C114 5.02 11.64 16.74; H115 5.58 11.98 17.62; H116 5.05 10.54 16.80; H117 4.00 11.99 16.90; C118 5.66 14.92 15.71; H119 6.29 15.75 15.39; H120 4.81 14.85 15.02; H121 5.27 15.13 16.71; C122 8.26 11.68 15.16; C123 9.47 11.85 16.07; C124 9.07 12.14 17.51; N125 8.21 13.33 17.63; C126 8.94 14.56 17.30; C127 7.64 13.44 18.97; H128 7.83 10.68 15.26; H129 8.52 11.81 14.11; H130 10.09 10.94 16.07; H131 10.12 12.65 15.69; H132 8.50 11.29 17.91; H133 9.96 12.27 18.15; H134 8.28 15.42 17.41; H135 9.29 14.53 16.26; H136 9.81 14.69 17.96; H137 6.95 14.28 19.01; H138 8.43 13.60 19.73; H139 7.10 12.53 19.22", "the path's end": "Si81 4.99 12.21 12.78; O105 4.84 11.57 14.22; H109 4.55 10.91 16.55; In113 6.20 12.92 15.44; C114 4.67 11.12 17.61; H115 5.65 11.55 17.82; H116 4.58 10.19 18.17; H117 3.89 11.82 17.93; C118 4.85 14.56 15.66; H119 5.39 15.51 15.66; H120 4.14 14.56 14.83; H121 4.30 14.46 16.60; C122 7.93 11.64 15.39; C123 9.10 12.13 16.24; C124 8.66 12.72 17.58; N125 7.71 13.84 17.41; C126 8.34 14.99 16.77; C127 7.12 14.23 18.69; H128 7.57 10.66 15.72; H129 8.21 11.55 14.34; H130 9.78 11.30 16.46; H131 9.69 12.86 15.69; H132 8.15 11.96 18.17; H133 9.54 13.06 18.16; H134 7.61 15.80 16.68; H135 8.69 14.73 15.77; H136 9.21 15.35 17.35; H137 6.38 15.01 18.52; H138 7.88 14.62 19.39; H139 6.63 13.37 19.15"}, "notes_on_the_results": {"doubts": ["The products apart lie below the path's end, so the surface or the molecule has rearranged, and the desorption energy is no plain binding energy."]}, "run_times": ["search for the step's paths with the learned potential PET-MAD and D3(BJ) (139 atoms): 7,971 s on 16 vCPUs (AMD EPYC).", "first guesses at the step's saddles with the learned potential PET-MAD and D3(BJ) (139 atoms): 813 s on 16 vCPUs (AMD EPYC).", "searches for saddles and their ends with a learned potential, and not DFT, 3 runs (139 atoms): 50 to 234 s each on one shared H100.", "relaxations with a learned potential, and not DFT, 2 runs (134 to 139 atoms): 41 to 46 s each on one shared H100.", "checks of the proposed structures with the learned potential PET-MAD and D3(BJ), 2 runs (139 atoms): 64 to 299 s each on 8 vCPUs (AMD EPYC).", "search for the lowest product with the learned potential PET-MAD and D3(BJ) (139 atoms): 899 s on 16 vCPUs (AMD EPYC).", "single points of a molecule or a capped cluster in HSE06-D3(BJ), ωB97M-V, r²SCAN+rVV10, in a triple-zeta basis, in PySCF, 3 runs (5 to 27 atoms): 10 to 209 s each on 8 vCPUs (AMD EPYC).", "single points of a molecule or a capped cluster in HSE06-D3(BJ), ωB97M-V, r²SCAN+rVV10, in a triple-zeta basis, in PySCF, 4 runs (28 to 33 atoms): 185 to 334 s each on 16 vCPUs (AMD EPYC)."]}